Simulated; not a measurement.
{"formula": "Mn(CO3)(SO4)", "space_group": "P2_1/m", "property": "magnetic ordering temperature, exchange couplings and magnons", "method": {"name": "r²SCAN+U+rVV10 (U = 1.7 eV on Mn) fit to collinear orders' energies, with a classical Monte Carlo", "program": "The DFT code and UppASD 6.0.2", "known_error": "On oxides and fluorides with a U it was mostly too low, and came within a quarter of the measured ordering temperature for 7 of 9 in our first test but only 1 of 11 in a second, where it gave 0.1 to 2 times the measured one, and it was far too high for a ferromagnetic iodide."}, "notes": ["The couplings are from the energies of collinear orders, with the relaxed crystal held. 17 runs were made, in cells of up to 40 atoms. The k-meshes have 45 to 90 points.", "The Curie–Weiss temperature is much rougher than an ordering temperature, and can have the wrong sign where couplings compete.", "A coupling's neighbours are the number of such pairs that an atom of its first site has, on average.", "With the same couplings, quantum spins S would have mean-field and Curie–Weiss temperatures (S + 1)/S times as large as these classical ones.", "With a U the couplings and magnons may still be too strong. Classical spins order too low, which can hide that in the temperature.", "The remaining notes are on the crystal's structure and ground state.", "In our tests on oxides, the gap in r²SCAN with a U missed measured ones by 0.5 eV on average, and was about as often too wide as too narrow.", "r²SCAN+U+rVV10 can choose the wrong magnetic order, or give one to a crystal that really has none."], "caution": "Some of these results are doubtful; see the notes after them.", "values": {"neel_temperature_K": 5.5, "mean_field_temperature_K": 12, "curie_weiss_temperature_K": -15, "model_keeps_the_order": true, "magnon_bandwidth_meV": 3.1, "fastest_magnon_speed_km_per_s": 1.1, "mean_spins_with_what_they_induce_μB": {"Mn": 3.0}, "chief_couplings": [{"pair": "Mn–Mn", "distance_Å": 4.9, "neighbours": 2, "spins": "opposed", "J_meV": -0.85}, {"pair": "Mn–Mn", "distance_Å": 4.98, "neighbours": 2, "spins": "opposed", "J_meV": -0.85}, {"pair": "Mn–Mn", "distance_Å": 4.98, "neighbours": 2, "spins": "parallel", "J_meV": 0.29}, {"pair": "Mn–Mn", "distance_Å": 5.88, "neighbours": 2, "spins": "opposed", "J_meV": -0.1}, {"pair": "Mn–Mn", "distance_Å": 6.1, "neighbours": 2, "spins": "parallel", "J_meV": -0.45}, {"pair": "Mn–Mn", "distance_Å": 6.64, "neighbours": 2, "spins": "opposed", "J_meV": 0.05}]}, "structure": {"cell": {"a": 4.977, "b": 6.097, "c": 7.828, "beta": 96.38}, "sites": [["Mn", "2e", 0.208, 0.25, 0.3081], ["C", "2e", 0.2884, 0.25, 0.0219], ["S", "2e", 0.7355, 0.25, 0.5846], ["O", "2e", 0.0473, 0.25, 0.0807], ["O", "2e", 0.335, 0.25, 0.8749], ["O", "2e", 0.4418, 0.25, 0.5285], ["O", "2e", 0.4726, 0.25, 0.1601], ["O", "2e", 0.8805, 0.25, 0.4322], ["O", "4f", 0.1902, 0.5611, 0.3022]], "relaxed_in": "r²SCAN+U+rVV10 (U = 1.7 eV on Mn)", "starting_structure": "a calculated one from the Alexandria database"}, "ground_state": {"method": "r²SCAN+U+rVV10", "program": "dft", "energy_above_hull_meV_per_atom": 111, "magnetic_order": "antiferromagnetic"}, "notes_on_the_results": {"notes": ["They are fitted to E = −Σ J e·e over pairs of unit vectors, so a positive J favours parallel spins. There are 7 couplings, out to 7.8 Å, which take in those of longer bonds. Of the couplings, 1 is too small to tell from none, and taken as none. The fit misses the energies by 0.01 meV per spin, where those energies span 3.5 meV per spin.", "All of one atom's couplings add up to: Mn +3.17 meV. In such a sum each counts as positive where it favours this order. In the model, parallel spins lie 3.5 meV per spin above this order, with the structure held.", "This order isn't quite stable in the model, but cooling it in UppASD finds nothing that is lower by a thousandth of its energy.", "In one direction its order has next to no stiffness, since its layers or chains are hardly coupled or since couplings cancel, and a lone layer or chain of such spins never quite orders. So the Monte Carlo's figure is only an estimate: the temperature at which the order spreads across the finite sample that was simulated, or across one of its layers. Whether and where the real crystal orders would depend on its anisotropy and on quantum fluctuations, which are left out.", "The magnons are from linear spin-wave theory without anisotropy. The long waves' speed in the slowest direction couldn't be settled.", "The remaining notes are on the crystal's structure and ground state.", "In rougher runs, whose k-points may differ, another magnetic order lies only 1.4 meV per Mn above the one that is given, and has a gap in r²SCAN+U+rVV10 that is about 0.4 eV wider."]}, "run_times": {"this_property": ["r²SCAN+U+rVV10 single point, 17 runs (spin-polarised): from 10 s (20 atoms, 90 k-points) to 24 s (40 atoms, 48 k-points) on 16 vCPUs (AMD EPYC), summing to 4.6 min.", "UppASD, classical Heisenberg Monte Carlo temperature scan with the model's ground state and spin waves (2 spins and 12 couplings per cell, supercells of some thousands of spins): 27 s on 16 vCPUs (AMD EPYC).", "Together these used 81 vCPU-minutes."]}}